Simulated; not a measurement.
{"formula": "GdBe13", "space_group": "Fm-3c", "property": "surface energy and work function", "of": {"face": "(1 1 0)", "termination": "half a plane of GdBe, with Be at 0.45 Å beneath it as cut"}, "method": {"name": "r²SCAN on a slab", "program": "dft", "known_error": "In our r²SCAN tests on four faces of Fe and Ni, work functions were 0.25 to 1.0 eV too low, and Fe's mean surface energy matched measurement; other magnets' are untested."}, "notes": ["The slab was started in the crystal's magnetic order, and no other was tried at the face.", "The surface stress is rough: in our test on one face of a metal, it went from 0.8 to 1.9 N/m with the mesh and the thickness.", "The moments are sizes, for each element's outermost atoms, however deep those lie. Each is within a sphere whose radius is about 0.4 of its atom's shortest bond, so a change in that bond at the face changes the value by that alone.", "The cut leaves half of one plane on each side, and a face that ends in a whole plane can have very different values.", "The cut breaks 54.2 Be–Be (2.14 to 2.32 Å) and 32.5 Gd–Be (3.01 Å) bonds per nm², for the two new faces together.", "The slab is bare and stoichiometric. A learned potential (PET-OMat, with Tb for Gd) chose its cut and starting positions, from which r²SCAN relaxed it. A reconstruction may have been missed, and no other thickness was tried.", "The remaining notes are on the crystal's structure and ground state.", "r²SCAN can choose the wrong magnetic order in a metal."], "structure": {"cell": {"a": 10.217}, "sites": [["Gd", "8a", 0.25, 0.25, 0.25], ["Be", "8b", 0, 0, 0], ["Be", "96i", 0, 0.1136, 0.1763]], "relaxed_in": "r²SCAN", "starting_structure": "a calculated one from the Materials Project", "slab": {"atoms": 112, "thickness_A": 14.4, "surface_cell": {"a": 7.22, "b": 10.22, "gamma": 90.0}}}, "values": {"surface_energy_J_per_m2": 2.52, "work_function_eV": 3.81, "tensile_surface_stress_averaged_over_directions_N_per_m": 1.5, "outer_atoms_move_out_from_slab_middle_A": {"Be": 0.01, "Gd": -0.07}, "moment_within_spheres_of_topmost_atoms_μB": {"Gd": 7.16}, "their_moment_within_spheres_in_the_crystal_μB": {"Gd": 7.09}}, "ground_state": {"method": "r²SCAN", "program": "dft", "energy_above_hull_meV_per_atom": 0, "magnetic_order": "antiferromagnetic"}, "notes_on_the_results": {"notes": ["Another cut of this face gives 2.53 J/m²."]}, "run_times": {"this_property": ["The learned potential PET-OMat, first guess at the structure, which DFT may not use (56 atoms): 10 s on 4 vCPUs (AMD EPYC).", "The learned potential PET-OMat, screening and relaxations of candidate slabs, 6 runs: from 10 s (at most 96 atoms) to 3.5 min (at most 200 atoms, 5 faces) on 16 vCPUs (AMD EPYC), summing to 7.3 min.", "r²SCAN relaxation in a fixed cell, 5 runs (112 atoms, spin-polarised, cell with vacuum): from 77 s (25 k-points, 4 steps) to 4.0 min (20 k-points, 6 steps) on 16 vCPUs (AMD EPYC), summing to 13 min.", "r²SCAN single point, 8 runs (spin-polarised): from 39 s (56 atoms, 448 k-points) to 6.4 min (112 atoms, 48 k-points, cell with vacuum) on 16 vCPUs (AMD EPYC), summing to 21 min.", "Together these used 11 vCPU-hours.", "These runs were for 5 cuts of its faces together."]}}